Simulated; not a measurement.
{"fragment": "Ru(PhEt)(chd)", "formula": "RuC14H18", "covered_by": "CO*, 10 in the cell, or 5.9 a nm²", "abbreviations": {"PhEt": "ethylbenzene, C8H10", "chd": "1,3-cyclohexadiene, C6H8"}, "face": "Ru(10-15)", "about": "Part of a network of reactions for the thermal atomic layer deposition of Ru on itself. The slab was cut from the crystal at rev-vdW-DF2's lattice (a = 2.711, c = 4.276 Å), and is 7.2 Å thick, with its lowest 50% of atoms held. It has narrow (0001) terraces, between steps of both close-packed sorts. In rev-vdW-DF2's tests of this slab with Cl, CO and an adatom, a finer k-mesh than the energies' moved an energy of adsorption by up to 0.01 eV (0.6%), a wider cell (where the site was the same) by 0.01 eV (0.6%), and more held layers by 0.13 eV (7.0%), where the percentages are of those energies' mean size.", "method": "Plane-wave PAW DFT in our DFT code. rev-vdW-DF2 made the structures and vibrations, from starts that learned potentials proposed, and r²SCAN+rVV10, optB88-vdW and RPBE are single points on those structures. optB88-vdW is close kin to rev-vdW-DF2, so their agreement shows little. RPBE has no dispersion, so it binds large fragments too weakly, to the slab and to each other. A star marks what is adsorbed. Energies are electronic, with no zero-point energy unless they say so. PET-MAD ran with D3 dispersion. The slab is Ru100, with its lowest 50 atoms held, in a cell of 1.69 nm² by 25 Å, with a dipole correction. Its k-mesh is 2×2 shifted for structures and 2×2 shifted for energies, which are extrapolated from a Gaussian smearing of 0.2 eV. Each energy had a search for lower electronic states. rev-vdW-DF2's also tested for a magnet, and the other methods have spin only where it found one. In a bond or a structure the slab's atoms are marked (s) and the layer's (l), and z is from the slab's highest atom under the layer alone. Atoms count as bonded within 1.22 times the sum of their covalent radii plus 0.1 Å, and hollows of different stacking aren't told apart. Wavenumbers are with the slab held still, so by the reduced mass the stretch of a bond to one of its atoms is too low, by up to about half where that atom is much the lighter. The layer is held still too, so the stretch of a heavy atom's bond to one of its light atoms can be several times too low. The layer's copies are spectators, and whatever the equation names is added to them. Every structure has that same count, which stay whole on the slab but are arranged anew, and its energy is taken against the layer alone, as its own search arranged it, which needn't be the lowest way. What is added can squeeze the spectators into the rest of a small cell, which can cost more than on a wide face at this coverage. Only a metal atom that is added, bare or in a complex, may bond to spectators, and not if one of its ligands is their like. Any other bond to one counts as another species, and so as another step. Whether such a layer would form, or last at a process's temperature, isn't tested here.", "the_layer_alone_in_rev-vdW-DF2": {"copies_by_their_bonds": {"C to 2 Ru": 10}}, "known_errors": ["Against 9 binding energies of H, O and small molecules on Ru, Rh and Ir, derived from measurements, the mean absolute error was 0.33 eV (29% of the mean size) in rev-vdW-DF2, 0.49 (43%) in r²SCAN+rVV10, 0.33 (29%) in optB88-vdW and 0.29 (25%) in RPBE. In rev-vdW-DF2, all of them were too strong. RPBE's error is mostly that of NH₃ and two alkanes, which it binds too weakly or not at all. In rev-vdW-DF2, 7 differences between them of over 0.2 eV (0.61 on average) were 25% off, and 100% had the right sign. So rev-vdW-DF2 missed our pass mark (0.2 eV and 25%, with differences under 50% off and 85% right in sign). Trends between faces are barely tested. No measured case had a halogen, a precursor or a large ligand, or was on Mo or a compound.", "In all 26 whole reactions that were checked against tabulated enthalpies (of metal halides, carbonyls and RuO₄), all four methods put the way from the gaseous precursor to the film too far uphill, by a mean 1.6 to 1.9 eV a molecule (47% to 57% of the mean size). Their spread doesn't show this error, and how it's shared among the steps is unknown.", "That check is of clean faces. Among spectators only two values were checked, water's binding among O on Ru and CO's barrier to burning among O on Rh (with 0.44 of a layer, against the measured 0.5), and the mean absolute error was 0.18 eV (20% of the mean size) in rev-vdW-DF2, 0.33 (37%) in r²SCAN+rVV10, 0.18 (21%) in optB88-vdW and 0.27 (30%) in RPBE. These are too few for a pass.", "A lower arrangement may exist. A fragment that is no step's reactant has seldom had such a start.", "Of 161 random states and tops on covered faces, a search twice as long from another seed found one lower by over 0.1 eV for 29 (18%), by 1.12 eV at most, and only a higher one for 25. It found one for 1 of the 2 that had none.", "In 14 random cases with no spin in the narrower cells, VASP's r²SCAN+rVV10 gave the saddles' heights over their two ends within 0.008 eV of this program's on average (1.0% of their mean size), and 0.04 eV at worst."], "search": "The learned potential PET-MAD relaxed 56 starts, and then 32 changes to the lowest. The starts brought the free molecule down onto the layer or into a hole in it, or took its poses from the clean face, so a lower form may lie behind a barrier. One more had DFT's state on the clean face, held while the spectators settled. Some were set aside, as it broke up (3 starts). Another learned potential relaxed the lowest again. DFT relaxed 5 of the proposed structures.", "reaction": "Ru(PhEt)(chd)(g) → Ru(PhEt)(chd)*", "its_energy_eV": {"covered": {"rev-vdW-DF2": -4.54, "r²SCAN+rVV10": -5.45, "optB88-vdW": -4.26, "RPBE": 0.55, "range": "6.00 eV, 162% of their mean size (1.19 eV without RPBE)", "signs": "differ, but only by RPBE's"}, "clean": {"rev-vdW-DF2": -5.54, "r²SCAN+rVV10": -6.22, "optB88-vdW": -5.38, "RPBE": -2.42}}, "rise_from_the_clean_face_eV": {"rev-vdW-DF2": 1.0, "r²SCAN+rVV10": 0.77, "optB88-vdW": 1.12, "RPBE": 2.97, "range": "2.20 eV, 150% of their mean size (0.35 eV without RPBE)", "signs": "agree"}, "entrance": "PET-MAD pressed the molecule through the layer onto the slab and lifted it off in several ways, and DFT relaxed only the highest point of the lowest one or two, with the height of its centre held and springs that keep its bonds from stretching far, which can raise it. A point whose layer then moved by over 0.8 Å is passed over, so the easiest way in may be lower. It lay 2.0 Å from the slab, and at -0.77 eV against the free molecule in rev-vdW-DF2. So no clear barrier over the gas was seen, but the potential may hide one further in. In rev-vdW-DF2 it takes 1.0 eV/Å to hold it there, so it's on a steep slope, and the top lies elsewhere. The layer moved by up to 0.8 Å in that relaxation, so a point further in may lie higher.", "in_rev-vdW-DF2": {"bonded": "Ru to 5 Ru; C to 1 Ru (×8); C to 2 Ru", "bonded_on_the_clean_face": "Ru to 5 Ru; C to 1 Ru (×8); C to 2 Ru", "bonds_to_the_slab_Å": {"Ru1–Ru(s)": [2.55, 2.58, 2.6, 2.61, 2.63], "C9–Ru(s)": [2.18], "C10–Ru(s)": [2.29], "C12–Ru(s)": [2.22], "C14–Ru(s)": [2.23], "C16–Ru(s)": [2.19], "C18–Ru(s)": [2.29], "C20–Ru(s)": [2.16], "C22–Ru(s)": [2.51], "C32–Ru(s)": [2.35, 2.35]}, "own_bonds_Å": {"C2–C6": 1.53, "C6–C9": 1.51, "C9–C10": 1.43, "C10–C12": 1.45, "C12–C14": 1.42, "C14–C16": 1.48, "Ru1–H17": 1.99, "C9–C18": 1.43, "C16–C18": 1.48, "C20–C22": 1.43, "Ru1–C24": 2.15, "C22–C24": 1.44, "C24–C26": 1.52, "C26–C29": 1.53, "C20–C32": 1.44, "C29–C32": 1.52}, "bader_charge_e": -0.16, "bader_charges_e": {"Ru1": 0.23, "C2": 0.01, "C6": 0.04, "C9": -0.08, "C10": -0.1, "C12": -0.1, "C14": -0.1, "C16": -0.15, "C18": -0.13, "C20": -0.12, "C22": -0.12, "C24": -0.15, "C26": 0.04, "C29": 0.05, "C32": -0.19}, "work_function_eV": {"the_layer_alone": 6.59, "with_it": 5.0}, "wavenumbers_cm-1": "84 87 92 108 118 119 128 137 151 167 180 195 230 255 259 278 282 298 312 340 394 409 434 492 511 519 523 546 567 598 717 717 750 772 784 817 825 831 866 876 882 886 895 913 930 935 948 963 995 1019 1034 1043 1045 1057 1079 1086 1112 1125 1154 1160 1193 1214 1243 1262 1266 1278 1297 1314 1331 1348 1365 1368 1379 1396 1407 1410 1432 1437 1438 1444 1447 2577 2659 2837 2895 2908 2910 2919 2973 2981 2988 2997 3018 3028 3036 3073 3088 3092 3100", "to_the_nearest_spectators_Å": ["H23–O(l) 2.19", "H11–O(l) 2.24", "H21–O(l) 2.29"], "structure_Å": "Ru1 0.00 0.00 0.51; C2 -3.62 -6.00 2.78; H3 -3.22 -6.96 3.13; H4 -4.40 -5.67 3.48; H5 -4.11 -6.17 1.80; C6 -2.49 -4.97 2.66; H7 -2.03 -4.82 3.66; H8 -1.64 -5.40 2.07; C9 -2.85 -3.63 2.09; C10 -4.19 -3.11 2.01; H11 -5.03 -3.76 2.24; C12 -4.41 -1.68 2.02; H13 -5.37 -1.31 2.42; C14 -3.34 -0.76 1.80; H15 -3.41 0.26 2.18; C16 -2.02 -1.30 1.44; H17 -1.18 -0.72 1.93; C18 -1.83 -2.76 1.62; H19 -0.79 -3.10 1.69; C20 1.71 2.65 1.87; H21 2.63 3.24 1.95; C22 1.77 1.24 2.06; H23 2.76 0.79 2.19; C24 0.60 0.52 2.51; H25 0.83 -0.43 3.01; C26 -0.44 1.40 3.19; H27 -0.01 1.75 4.15; H28 -1.35 0.83 3.45; C29 -0.81 2.61 2.33; H30 -1.49 2.30 1.52; H31 -1.38 3.35 2.92; C32 0.43 3.29 1.76; H33 0.49 4.38 1.95; Ru(s) -0.70 1.16 -1.65; Ru(s) 0.63 -1.29 -1.63; Ru(s) -1.98 -1.12 -0.74; Ru(s) 1.23 2.22 -0.18; Ru(s) 2.51 -0.18 -0.19; Ru(s) -3.24 -3.43 -0.05; Ru(s) -4.51 -0.98 -0.08; Ru(s) 0.04 4.60 -0.16; O(l) 4.49 -0.55 2.09; O(l) -6.81 -5.10 2.08; O(l) 4.58 2.56 0.95"}, "doubts": ["Some of these results are doubtful; see the notes after them."], "notes_on_the_results": {"doubts": ["Ru(PhEt)(chd)* is 0.14 eV higher in rev-vdW-DF2 in the lowest pose found with no bond past the usual limit.", "Ru(PhEt)(chd)* has a ring that lies on the surface, and holds its Ru by only one carbon, so it's well on the way to splitting.", "Ru(PhEt)(chd)* on the clean face is 0.23 eV higher in rev-vdW-DF2 in the lowest pose found with no bond past the usual limit.", "Ru(PhEt)(chd)* on the clean face has a ring that lies on the slab, and holds its Ru by only one carbon, so it's well on the way to splitting.", "In rev-vdW-DF2 1 of 3 starts of Ru(PhEt)(chd)* on the clean face didn't stay as they were. The lowest of those became Ru(PhEt)* + chd*, 0.43 eV above the given state, which may be short-lived."]}, "run_times": ["a search for a fragment's layers with the learned potential PET-MAD (170 atoms): 7,143 s on 16 vCPUs (AMD EPYC).", "anneals by molecular dynamics, and relaxations with a learned potential, and not DFT (120 atoms): 60 s on one shared H100.", "relaxations with a learned potential, and not DFT, 2 runs (120 to 153 atoms): 2 s each on one shared H100.", "rev-vdW-DF2 relaxation of a slab in our DFT code, 9 runs (120 to 153 atoms): 502 to 918 s each on 16 vCPUs (AMD EPYC, Intel Xeon).", "rev-vdW-DF2 single point on a slab in our DFT code, with a search for lower electronic states, 6 runs (120 to 153 atoms): 83 to 3,082 s each on 16 vCPUs (AMD EPYC, Intel Xeon).", "a search for a fragment's poses with the learned potential PET-MAD (133 atoms): 1,886 s on 16 vCPUs (AMD EPYC).", "a search for a fragment's poses among spectators with the learned potential PET-MAD (153 atoms): 2,125 s on 16 vCPUs (Intel Xeon).", "a search for spectators' places around a held fragment with the learned potential PET-MAD (153 atoms): 188 s on 16 vCPUs (Intel Xeon).", "r²SCAN+rVV10 single point on a slab in our DFT code, with a search for lower electronic states, 4 runs (120 to 153 atoms): 340 to 1,995 s each on 16 vCPUs (AMD EPYC, Intel Xeon).", "optB88-vdW single point on a slab in our DFT code, with a search for lower electronic states, 4 runs (120 to 153 atoms): 102 to 231 s each on 16 vCPUs (AMD EPYC, Intel Xeon).", "RPBE single point on a slab in our DFT code, with a search for lower electronic states, 4 runs (120 to 153 atoms): 59 to 186 s each on 16 vCPUs (AMD EPYC, Intel Xeon).", "rev-vdW-DF2 force constants of an adsorbate by finite differences in our DFT code, 6 runs (153 atoms): 1,228 to 2,841 s each on 16 vCPUs (AMD EPYC, Intel Xeon).", "rev-vdW-DF2 relaxation with a molecule's height held in our DFT code, with the learned potential PET-MAD choosing the steps, 2 runs (153 atoms): 756 to 2,676 s each on 16 vCPUs (Intel Xeon)."]}